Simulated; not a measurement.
{"formula": "Sr5Bi2", "space_group": "C2/c", "property": "magnetic ground state among collinear orders", "method": {"name": "r²SCAN+rVV10", "program": "dft", "known_error": "On metals with no moment on V to Ni or in an f shell in our tests, it told rightly whether a magnet has a net moment or is an antiferromagnet in 4 of 7, gave moments to 7 of 18 that have no magnetic order, and made weak magnets' moments several times too large. Its competing phases and elements may have used any of our builds. Put on one zero, their energies agreed within 0.13 meV per atom in nine of ten, but about one magnetic run in fifty ended in another state."}, "notes": ["The moments are spins alone, and a site's is that within a sphere whose radius is about 0.4 of its atom's shortest bond.", "A label such as Sr1 counts that element's sites, in the structure's order.", "The values with spin–orbit coupling rest on a further run, with no atom moved and the spins started along c. All the others leave it out.", "The polarisation is averaged over about 0.1 eV."], "caution": "Some of these results are doubtful; see the notes after them.", "structure": {"cell": {"a": 18.286, "b": 7.398, "c": 8.882, "beta": 97.21}, "sites": [["Sr", "4e", 0, 0.1067, 0.25], ["Sr", "8f", 0.0903, 0.3851, 0.9232], ["Sr", "8f", 0.2215, 0.0818, 0.3202], ["Bi", "8f", 0.1055, 0.1877, 0.5835]], "relaxed_in": "r²SCAN+rVV10", "starting_structure": "a calculated one from the Alexandria database"}, "values": {"magnetic_order": "ferromagnetic", "kind_of_order_is_decided_in_this_method": false, "net_moment_μB_per_formula_unit": 1.94, "magnetisation_T": 0.076, "site_moments_μB": {"Sr1": 0.11, "Sr2": 0.12, "Sr3": 0.08}, "spin_polarisation_at_fermi_level_percent": 82, "with_spin_orbit": {"net_spin_moment_μB_per_formula_unit": 1.94}, "without_it_on_the_same_k_points": {"net_spin_moment_μB_per_formula_unit": 1.96}, "list_of_orders": [{"order": "parallel spins", "energy_meV_per_magnetic_atom": 0}, {"order": "no moments", "energy_meV_per_magnetic_atom": 47}]}, "ground_state": {"method": "r²SCAN+rVV10", "program": "dft", "energy_above_hull_meV_per_atom": 66}, "notes_on_the_results": {"notes": ["By their coarse meshes of k-points, the list's energies can be several meV off.", "The magnetic order is undecided, since a rougher run with opposed spins, which are slight within the atomic spheres, ended near or below parallel spins and wasn't followed up. The values are for the lowest of the other states. DFT often gives a metal weak moments that the real one lacks, so this one's may not be real.", "No state is clearly lower than this one, of those found from seven collinear starts. The list's distances and energies, per Sr, are from rougher runs with fewer k-points, on the structure relaxed from parallel spins. With the two compared states relaxed and with the full k-points, the best other state lies 39 meV per Sr higher. Most of the moment lies outside the spheres of the atoms that count as magnetic, so these energies aren't couplings between those atoms' spins. One rougher run, whose opposed spins are slight within the atomic spheres, ended 3.5 meV per Sr above parallel spins, and isn't counted among the other states. So parallel spins may lead by less or not at all.", "It isn't a half-metal: the minority spin has a gap of 0.29 eV, but the Fermi level lies 0.28 eV above it."]}}